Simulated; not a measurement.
{"defect": "a vacancy of O", "place": "2.1 Å from the electrode's outer plane at interface 1", "stack": "amorphous HfO₂ and amorphous SiO₂ between TiN(001) electrodes with 1.7 more O per nm²", "series": ["A vacancy of O, in a stack of amorphous HfO₂ and amorphous SiO₂ between TiN(001) electrodes with 1.7 more O per nm², by its depth"], "model": "The clean cell has 311 atoms and an area of 116 Å², with sides of 10.8 and 10.8 Å. It repeats the electrode and the oxide with no vacuum, so it's a shorted capacitor with two interfaces, whose outer planes of metal are 23.0 Å apart. The amorphous HfO₂ lies at interface 1 and reaches 12.2 Å from it, and the amorphous SiO₂ at interface 2. The electrode is 5 atomic planes of rock-salt TiN(001). It has r²SCAN's lattice. The oxide has 2 O atoms beyond its formula for each interface. So thin a glass lies partly in layers along the electrodes. The clean stack has fields of its own, which a charged defect feels: its bands fall towards the boundary between the oxides from both sides, by about 1.2 eV through the SiO₂. The learned potential PET-MAD melted the oxide and cooled it over 19 ps to its bulk's density, with springs that kept the electrode whole, the silica fully bonded and the layers from mixing. r²SCAN took the lowest of 3 such stacks, tried 56 local disturbances on it (none of the last round lowered it by over 0.06 eV), and relaxed its atoms and period. It is one model, and a real interface has many structures. A barrier comes from a straight line through the oxide's inner potentials, extended towards the metal, though in a glass they can bend. ", "method": "Plane-wave PAW DFT, with waves that fade out about a cutoff of 510 eV and end at 561, a shifted 2×2×1 k-mesh and 0.2 eV of Gaussian smearing, extrapolated to none. The meta-GGA r²SCAN relaxed all the atoms. The screened hybrid HSE06, the meta-GGA LAK and the GGA PBEsol are single points on its structures. Each functional's last run had a search for lower electronic states, and a free spin unless a note says otherwise. A hybrid gives the oxide the widest gap of these, and is the least suited to the metal. The learned potential PET-MAD relaxed 9 starts at this site. r²SCAN relaxed 3 of the resulting forms. Before r²SCAN's lowest form was chosen, another learned potential relaxed 64 distortions of the best so far, and r²SCAN relaxed 2 of the new forms that it gave. The lattice is the clean stack's. Every formation energy includes r²SCAN's step to a 4×4×1 mesh, which is +0.01 eV. The oxide's band edges are its bulk's in the same functional, lined up by the potential at its inner atoms. A glass's lie in the tails of its bands. The cell is neutral, so any charge on the defect comes from the electrodes, whose Fermi level sets it. Every value is for this cell's 8.6 × 10¹³ defects per cm², with no correction to a lone defect. Inside the oxide that density favours smaller charges, lowers a positive defect's levels and raises a negative one's. No value has vibrations or temperature.", "known_errors": "Against 10 measured barriers for electrons, in stacks with stoichiometric interfaces, HSE06 was 1.34 eV off on average (42% of their size), mostly too low. That failed our check, as it did no better between like cases than predicting no change. Against 8 measured barriers for electrons, in stacks with oxidised interfaces, HSE06 was 0.80 eV off on average (25% of their size), mostly too low. That failed our check, as it did no better between like cases than predicting no change. A defect's shift of the barrier had the measured sign in 9 of 9 cases in HSE06, as a median over sites, though 7 of those medians were under 0.1 eV. No formation energy or size of a shift was checked. Where this model's barriers differ from a real gate's, a defect inside the oxide can take another charge there, and its energy differs by about its charge times that. In r²SCAN, doubling the cell's area (at one k-point) lowered the formation energies of charged defects inside the oxide by 0.07 to 0.21 eV in HfO₂ (four cases, averaging 3.5% of their mean size) and by 0.4 to 0.5 eV in SiO₂ (three, 23%). It moved two in amorphous Al₂O₃ by −0.1 and +0.7 eV, the second of which had rebuilt the small cell's glass, and two at an interface by up to 0.06 eV. A harder search, from other random starts, agreed within 0.02 eV in 22 of 23 sampled cases, and lowered one O vacancy in a glass by 1.4 eV (23%). Both used only PET-MAD. Further starts from another learned potential lowered 5 of 50 cases by over 0.1 eV, by a median of 0.4 eV (19%) and up to 4.8, and the method says whether this case had those. No search annealed, so a lower form can still be missed, above all in a glass.", "notes": ["In r²SCAN N107 has left its own site and taken the O's, so the values include that move, and the vacancy is no longer at the place given."], "conventions": "A formation energy exchanges atoms with O₂ molecules. Edges and peaks count from the Fermi level, and the near atoms' places from the defect, with z rising through the oxide from interface 1 to 2. The barrier runs from the Fermi level to the oxide's conduction edge. The bands' shift fades towards a far electrode because the two are shorted. The barrier's shift follows that of the bands back to the nearer interface, and a positive one raises the electrode's effective work function. A peak is one in the density of Kohn–Sham states on the oxide's atoms near the defect, between −5 and +2.8 eV, and isn't a charge transition level. An orbital of both spins that lay wholly on those atoms would count as two states. The energy of moving this site's O atom elsewhere is the vacancy's formation energy plus that of the O in its new place, in a separate cell with r²SCAN's structure, so the two don't interact. A negative scavenging energy means that the electrode's interior would take it. An O that is added at the interface often takes another's site and pushes that one along it or into the oxide, so its energy depends on this model's structure.", "the_site_in_the_clean_stack_in_r²SCAN": [{"atom": "O181", "bonds_angstrom": ["Hf 1.95", "Ti 2.08", "Hf 2.09"], "bader_charge": -1.32}], "formation_energy_eV": {"HSE06": 5.81, "LAK": 6.24, "r²SCAN": 6.23, "PBEsol": 5.94}, "scavenging_energies_eV": {"between the electrode's inner atoms": {"HSE06": 7.44, "LAK": 7.97, "r²SCAN": 7.76, "PBEsol": 7.49}, "in a vacancy of N that the electrode already has": {"HSE06": 1.83, "LAK": 1.75, "r²SCAN": 1.65, "PBEsol": 1.7}}, "moving_its_O_to_the_nearer_interface_eV": {"HSE06": 1.3, "LAK": 1.23, "r²SCAN": 1.54, "PBEsol": 1.85}, "shift_of_that_barrier_eV": {"HSE06": 0.03, "LAK": 0.03, "r²SCAN": 0.03, "PBEsol": 0.02}, "agreement_of_the_functionals": {"formation_energy": "the same sign in all, with a spread of 0.43 eV, or 7% of its mean size", "shift_of_the_barrier": "within 0.02 eV of zero in some, with a spread of 0.01 eV"}, "relaxed_structure": {"r²SCAN": {"bonds_angstrom": {"Hf132": {"N107": 1.96, "O158": 2.09, "O160": 2.11, "O183": 2.2, "O180": 2.26, "O232": 2.33}, "Ti110": {"N107": 1.91, "N120": 2.0, "N105": 2.06, "N108": 2.18, "N80": 2.21}, "Hf174": {"N107": 2.07, "O177": 2.08, "O214": 2.1, "O162": 2.11, "O309": 2.13, "N108": 2.21}}, "distances_across_the_vacancy_angstrom": {"Ti110–Hf174": {"now": 3.08, "clean": 3.17}, "Hf132–Hf174": {"now": 3.49, "clean": 3.56}, "Hf132–Ti110": {"now": 3.61, "clean": 3.75}}, "new_bonds_between_host_atoms_angstrom": {"N107–Hf132": 1.96, "N107–Hf174": 2.07}, "broken_bonds_angstrom": {"Ti87–N107": 4.53, "N107–Ti109": 3.55, "N107–Ti117": 4.55, "N107–Ti118": 3.55}, "largest_move_of_a_host_atom_angstrom": {"within 5 Å": 2.77, "beyond": 0.16}, "near_atoms_angstrom": {"N107": [0.04, -0.06, -0.07], "Hf132": [1.26, -0.09, 1.46], "Ti110": [0.11, 0.33, -1.94], "Hf174": [-1.99, -0.32, 0.21], "O309": [-2.12, 1.8, 0.06], "O180": [0.16, 1.74, 2.18], "N108": [-1.99, -0.24, -2.0], "O214": [-1.68, -2.38, -0.06], "O232": [2.62, -1.33, 0.03], "N105": [2.14, 0.63, -2.11], "N120": [-0.33, 2.28, -2.12], "O162": [-2.07, -0.43, 2.32], "O160": [1.31, -2.1, 2.09], "O219": [1.8, 2.8, -0.07], "Ti118": [-1.79, -2.36, -2.06], "Hf195": [-1.33, 3.02, 1.48], "Ti109": [2.63, -1.39, -2.09], "O158": [2.96, 1.06, 1.89], "O183": [1.13, -0.14, 3.65], "O177": [-4.03, -0.67, -0.04], "N80": [0.06, 0.2, -4.14]}}}, "other_minima_without_the_electronic_search": {"r²SCAN": [{"eV_higher": 0.4}, {"eV_higher": 0.58}]}, "electrons": {"HSE06": {"oxide_edges_nearest_the_defect_in_the_clean_stack_eV": {"valence": -4.18}, "those_edges_as_the_layer_of_defects_shifts_them_eV": {"valence": -4.13, "conduction": 1.43}, "peaks_that_it_adds_in_that_gap": [{"eV": -3.22, "state": "filled", "states_on_the_near_atoms": 0.5, "mostly_on": ["O309", "O214", "Hf132", "O232"]}], "bader_electrons_gained_by_the_electrode": 1.22, "bader_charges": {"Hf132": 2.66, "Ti110": 1.87, "Hf174": 2.66}, "their_changes_from_the_clean_stack": {"Hf132": -0.08, "Ti110": -0.13, "Hf174": -0.04}, "spin_on_the_near_atoms_muB": 0.0, "shift_of_the_oxide's_bands_eV_by_distance_from_that_interface": {"5 Å": 0.05, "8 Å": 0.02, "11 Å": 0.01, "15 Å": 0.0, "19 Å": -0.01}}, "LAK": {"oxide_edges_nearest_the_defect_in_the_clean_stack_eV": {"valence": -3.49}, "those_edges_as_the_layer_of_defects_shifts_them_eV": {"valence": -3.44, "conduction": 1.15}, "peaks_that_it_adds_in_that_gap": [{"eV": -2.68, "state": "filled", "states_on_the_near_atoms": 0.5, "mostly_on": ["O309", "O214", "Hf132"]}], "bader_electrons_gained_by_the_electrode": 1.23, "bader_charges": {"Hf132": 2.66, "Ti110": 1.9, "Hf174": 2.68}, "their_changes_from_the_clean_stack": {"Hf132": -0.08, "Ti110": -0.12, "Hf174": -0.03}, "spin_on_the_near_atoms_muB": 0.0, "shift_of_the_oxide's_bands_eV_by_distance_from_that_interface": {"5 Å": 0.05, "8 Å": 0.03, "11 Å": 0.01, "15 Å": 0.01, "19 Å": 0.0}}, "r²SCAN": {"oxide_edges_nearest_the_defect_in_the_clean_stack_eV": {"valence": -3.34}, "those_edges_as_the_layer_of_defects_shifts_them_eV": {"valence": -3.29, "conduction": 1.15}, "peaks_that_it_adds_in_that_gap": [{"eV": -2.6, "state": "filled", "states_on_the_near_atoms": 0.5, "mostly_on": ["O309", "O214", "Hf132"]}], "bader_electrons_gained_by_the_electrode": 1.19, "bader_charges": {"Hf132": 2.61, "Ti110": 1.82, "Hf174": 2.62}, "their_changes_from_the_clean_stack": {"Hf132": -0.08, "Ti110": -0.13, "Hf174": -0.03}, "spin_on_the_near_atoms_muB": 0.0, "shift_of_the_oxide's_bands_eV_by_distance_from_that_interface": {"5 Å": 0.05, "8 Å": 0.02, "11 Å": 0.01, "15 Å": 0.0, "19 Å": 0.0}}, "PBEsol": {"oxide_edges_nearest_the_defect_in_the_clean_stack_eV": {"valence": -2.91}, "those_edges_as_the_layer_of_defects_shifts_them_eV": {"valence": -2.87, "conduction": 1.02}, "peaks_that_it_adds_in_that_gap": [{"eV": -2.33, "state": "filled", "states_on_the_near_atoms": 0.6, "mostly_on": ["O309", "O214", "Hf132"]}], "bader_electrons_gained_by_the_electrode": 1.14, "bader_charges": {"Hf132": 2.5, "Ti110": 1.72, "Hf174": 2.5}, "their_changes_from_the_clean_stack": {"Hf132": -0.08, "Ti110": -0.13, "Hf174": -0.04}, "spin_on_the_near_atoms_muB": 0.0, "shift_of_the_oxide's_bands_eV_by_distance_from_that_interface": {"5 Å": 0.04, "8 Å": 0.02, "11 Å": 0.01, "15 Å": 0.0, "19 Å": 0.0}}}, "run_times": ["search of the defect's forms with the learned potential PET-MAD, 5 runs (310 to 312 atoms): 145 to 540 s each on 16 vCPUs (AMD EPYC, Intel Xeon).", "relaxation with r²SCAN, 21 runs (310 to 312 atoms): 142 to 1,490 s each on 16 vCPUs (AMD EPYC, Intel Xeon).", "single point with r²SCAN, 12 runs (310 to 312 atoms): 464 to 1,423 s each on 32 vCPUs (AMD EPYC, Intel Xeon).", "relaxations with a learned potential, and not DFT, 5 runs (310 to 312 atoms): 9 to 16 s each on one shared H100.", "single point with HSE06, 2 runs (311 atoms): 339 to 355 s each on one H100.", "single point with HSE06, 4 runs (310 to 312 atoms): 280 to 483 s each on one H200.", "single point with LAK, 6 runs (310 to 312 atoms): 738 to 1,534 s each on 32 vCPUs (AMD EPYC).", "single point with PBEsol, 6 runs (310 to 312 atoms): 500 to 1,043 s each on 32 vCPUs (AMD EPYC).", "survey of an interstitial's places with the learned potential PET-MAD, 2 runs (312 atoms): 137 to 224 s each on 16 vCPUs (AMD EPYC)."]}